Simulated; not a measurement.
{"formula": "Sm2Ti2O5S2", "space_group": "I4/mmm", "property": "point defect", "of": {"defect": "S vacancy"}, "method": {"name": "r²SCAN supercell at one k-point, searched from several starting structures in PBEsol, corrected for its size, and set against HSE06's band edges", "program": "VASP 6.6.1, with our DFT code for the band edges and the permittivity, and pydefect 0.10.1 for the correction", "known_error": "Seven anion vacancies' levels were 0.6 eV from measured ones on average; formation energies were 0.5 eV off for Schottky and Frenkel pairs, nearly all in halides, and a like calculation of neutral oxygen vacancies was 0.8 eV off."}, "notes": ["Charges from +2 to 0 were calculated, in a supercell of 99 atoms whose images lie 11.4 Å apart. There, at one mean-value k-point, away from Γ, VASP relaxed five defect structures with PBEsol, and then, with r²SCAN, the best at each charge that the defect held. A relaxation stops, often at its first step in the second functional, once it is predicted to gain under 4 meV more in the first or 8 meV in the second, and that gain is counted. One that runs out of steps may have up to 50 meV left. The size correction (after Kumagai and Oba) uses a static permittivity of 24 to 59 by axis.", "Aligned by the mean electrostatic potential, HSE06's valence-band top lies 0.36 eV below r²SCAN's, and its conduction-band bottom 0.46 eV above r²SCAN's, whose gap is 1.15 eV with the supercell's settings. The 4f electrons of Sm are held in the core, so any band edge, level or trapping that they would bring is left out. Unless it is said below, a deep level stays put while those edges move, so its depth changes by that edge's shift.", "The competing phases have Sm only as trivalent, so a real phase with another valence could raise the defect's least cost.", "The remaining notes are on the crystal's structure and ground state.", "Sm is calculated as trivalent, with its 4f electrons held in the core, so their moment and levels are left out. Its PAW file is pslibrary's, regenerated with an added f projector that was set by agreement with VASP.", "Sm's empty 4f level may really lie below the conduction band, and narrow the gap.", "The gap in r²SCAN is typically 20 to 30% too narrow, by our tests."], "caution": "Some of these results are doubtful; see the notes after them.", "structure": {"cell": {"a": 3.816, "c": 23.136}, "sites": [["Sm", "4e", 0, 0, 0.3344], ["Ti", "4e", 0, 0, 0.0776], ["O", "2a", 0, 0, 0], ["O", "8g", 0, 0.5, 0.0972], ["S", "4e", 0, 0, 0.2038]], "relaxed_in": "r²SCAN", "starting_structure": "a measured one from the Crystallography Open Database"}, "values": {"host_band_gap_eV": 1.98, "stable_charges": [2, 1, 0], "further_charges_may_be_stable": true, "transition_levels": [{"charges": "+2/+1", "above_valence_band_eV": 1.95, "below_conduction_band_eV": 0.03, "kind": "shallow donor"}, {"charges": "+1/0", "above_valence_band_eV": 1.97, "below_conduction_band_eV": 0.01, "kind": "shallow donor"}], "formation_energy_with_fermi_level_at_valence_band_top_eV": {"+2": -2.12, "+1": -0.17, "0": 1.8}, "formation_energy_with_fermi_level_in_mid_gap_eV": -0.14, "growth_for_these_energies": {"favours_the_defect": "most", "chemical_potentials_from_elements_at_0_K_eV": {"S": -1.92}, "in_equilibrium_with": ["solid Sm₂O₂S from the Materials Project", "solid Sm₃Ti₄O₁₂ (structure by analogy)", "solid Sm₄Ti₄O₉S₄ from the Materials Project"]}, "opposite_growth": {"chemical_potentials_from_elements_at_0_K_eV": {"S": 0.0}, "in_equilibrium_with": ["elemental S"], "adds_to_formation_energy_eV": 1.92}}, "ground_state": {"method": "r²SCAN", "program": "our DFT code", "energy_above_hull_meV_per_atom": 0, "magnetic_order_without_4f_moments": "none"}, "notes_on_the_results": {"notes": ["The level (+2/+1) is shallow: no deeper state of its electron was found by a search that began in PBEsol, and a hydrogen-like model with a calculated band mass of 0.88 free-electron masses binds it by roughly 0.025 eV. The level (+1/0) is shallow: no deeper state of its electron was found by a search that began in PBEsol, and a hydrogen-like model with a calculated band mass of 0.88 free-electron masses binds it by under 0.01 eV.", "At a charge of +2, its 5 nearest Sm (at first 2.84 to 3.02 Å away) move about 0.1 Å outwards, its nearest Ti (at first 2.92 Å away) moves about 0.05 Å outwards, its 4 nearest O (at first 3.12 Å away) move about 0.15 Å inwards, and its 4 nearest S (at first 3.44 Å away) move about 0.15 Å inwards.", "No run was made at a negative charge, since the search stops where PBEsol shows no level of the defect's own for more electrons, so such a state isn't ruled out.", "O₂ is taken as no richer than at 1000 K and 1 bar, and all else is at 0 K. With the Fermi level less than 1.06 eV above the valence-band top its energy is below zero, so it would form until it had pushed the Fermi level back."]}, "run_times": {"this_property": ["Our DFT code, r²SCAN single point (11 atoms, 49 k-points): 6 s on 4 vCPUs (AMD EPYC).", "Our DFT code, HSE06 single point with band energies (11 atoms, 147 k-points, bands at 1 k-point): 1.9 min on 16 vCPUs (AMD EPYC).", "Our DFT code, r²SCAN single point with band energies (11 atoms, 144 k-points, bands at 4 k-points): 11 s on 4 vCPUs (AMD EPYC).", "Our DFT code, r²SCAN DFPT Γ-point phonons, permittivity and Born charges with their ground state (11 atoms, 128 k-points, 512-point k-mesh for the field's response in a reduced basis, 1,536-point k-mesh for the sum of the electric susceptibility): 7.8 min on 16 vCPUs (AMD EPYC).", "pydefect, finite-size charge corrections, 6 runs: 2 to 3 s each on 4 vCPUs (Intel Xeon), summing to 13 s.", "Its runs, timed or not, include those on the perfect crystal, and any on an element, but not those behind its hull of competing phases."]}}